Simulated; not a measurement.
{"formula": "Ca2PdPt3Zn4", "space_group": "P-4m2", "property": "optical response and colour of a metal", "method": {"name": "r²SCAN", "program": "dft", "known_error": "In our tests on 21 metals, its reflectance near 633 nm missed the measured one by 4 percentage points in the median, but by 19 to 28 in copper, TiN and AuAl₂, and in an earlier test by 38 in VN."}, "notes": ["The spectrum is that of independent particles, without local fields or spin–orbit coupling. The free electrons' damping isn't calculated, but taken as 0.1 eV. The transitions between bands are smeared by 0.1 eV, and their lifetimes, which would smooth peaks and dips, are left out.", "A reflectance is a flat surface's at normal incidence, and the colour is that of its mirror reflection in daylight. They and ε are means over polarisations. The film is free-standing and has that mean ε, and the sunlight is AM1.5G. The sphere is far smaller than the wavelength, and a value for a range is a mean over photon energy.", "The lowest plasmon is taken as the first energy at which ε₁ rises through zero with an ε₂ under 2, or under 5 if that zero is sharp. The strongest peak of energy loss can lie far higher. Over 8 eV ε₁ often grazes zero, so the plasmon can be many eV wide, and another zero could have counted. Its energy hasn't been tested against measurement."], "structure": {"cell": {"a": 4.161, "c": 10.625}, "sites": [["Ca", "2g", 0, 0.5, 0.2455], ["Pd", "1a", 0, 0, 0], ["Pt", "1b", 0.5, 0.5, 0], ["Pt", "2g", 0, 0.5, 0.637], ["Zn", "1c", 0.5, 0.5, 0.5], ["Zn", "1d", 0, 0, 0.5], ["Zn", "2g", 0, 0.5, 0.8681]], "relaxed_in": "r²SCAN", "starting_structure": "a calculated one from the Alexandria database"}, "values": {"unscreened_plasma_energy_of_free_electrons_eV": 4.24, "least_unscreened_plasma_energy_over_polarisations_eV": 3.79, "polarisation_of_plasmon_and_onset": "across c", "lowest_plasmon_eV": 10.1, "interband_onset_eV": null, "reflectance_percent": {"450 nm": 56, "550 nm": 65, "633 nm": 66, "650 nm": 66}, "permittivity_at_633_nm": {"ε1": -9.4, "ε2": 19}, "interband_ε2": {"0.5 eV": 49, "0.75 eV": 51, "1 eV": 43, "1.25 eV": 30, "1.5 eV": 28, "2 eV": 19, "3 eV": 9.0, "5 eV": 4.4}, "plasmonic_quality_−ε1/ε2_at_633_nm": 0.49, "colour_CIELAB": {"L*": 84, "a*": -2, "b*": 8, "C*": 8}, "sunlight_absorbed_by_an_opaque_piece_percent": 35, "daylight_through_a_10_nm_film_percent": 27, "width_of_hyperbolic_range_eV": 0.0, "absorption_of_a_small_sphere_in_water_um2_per_um3": {"400 to 700 nm": 21, "700 to 1350 nm": 4.7}, "mean_interband_ε2_from_800_to_2500_nm": 40}, "ground_state": {"method": "r²SCAN", "program": "dft", "energy_above_hull_meV_per_atom": 35, "magnetic_order": "none"}, "notes_on_the_results": {"notes": ["The free electrons' plasma energy is 4.24 eV (4.5 across c and 3.8 along c). The plasmon is given for light polarised across c, where the crystal conducts best. That polarisation's ε₁ first rises through zero at 7.21 eV, but with an ε₂ of 2.4 that is too damped to count as a plasmon. With such a loss a zero counts only if its width is under a fifth of its energy, and this one's width is 3.21 eV. The lowest zero that is sharp, or has little loss, is the plasmon at 10.10 eV.", "For light polarised across c, the ε₂ of the transitions between bands is already over 1 at 0.3 eV, the lowest energy that is looked at, so no onset is given. A clear window, in which it stays under 1 just above the plasmon, is looked for only where the plasmon lies under 5 eV.", "At 633 nm, by axis, ε is −5.0 + 22i across c and −18 + 14i along c. Depending on the polarisation, it reflects 60% across c and 77% along c, a contrast of 18 points by the unrounded values.", "The absorption of a small sphere of it in water has no strong, clear peak between 0.5 and 5 eV, but rises to 105 μm² per μm³ by 5 eV. The sphere's plasmon needs ε₁ near −3.5 and a small ε₂.", "From 0.49 eV to 0.85 eV, ε₁ is negative for one polarisation and positive for another, and that is the widest of several such stretches. But to count as hyperbolic it has to be larger in size than ε₂ in both, and no such range is 0.05 eV wide. Within that stretch it comes nearest at 0.64 eV, where ε is −32 + 45i across c and 21 + 75i along c."]}, "run_times": {"this_property": ["r²SCAN single point with independent-particle optics (10 atoms, 324 k-points, 162-point k-mesh for the optics, 156 bands, k·p interpolation between the k-points): 2.1 min on 4 vCPUs (AMD EPYC)."]}}